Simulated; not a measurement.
{"formula": "Hg4CdS5", "space_group": "P3m1", "property": "spin–orbit splittings at the band edges", "method": {"name": "r²SCAN with spin–orbit coupling", "program": "dft", "known_error": "In our tests on 11 semiconductors with no atom heavier than tellurium, r²SCAN's split-off energies were typically 5% under the measured ones (in Carrier and Wei, arXiv:cond-mat/0403409), while its gaps are usually too narrow, and its spin splittings have had only one test against measurement (Sakano et al., arXiv:1205.3005)."}, "notes": ["The bands, and so the gap, were made self-consistent with spin–orbit coupling, with no atom moved."], "caution": "Some of these results are doubtful; see the notes after them.", "values": {"r²SCAN_gap_without_the_coupling_eV": 0.11, "r²SCAN_gap_with_the_coupling_eV": 0.06, "valence_top_at": "Γ", "conduction_bottom_at": "Γ", "valence_spin_splitting_meV": 15, "valence_spin_splitting_coefficient_α_eV_Å": 1.4, "conduction_spin_splitting_meV": 6, "conduction_spin_splitting_coefficient_α_eV_Å": 1.0}, "structure": {"cell": {"a": 4.165, "c": 33.946}, "sites": [["Hg", "1a", 0, 0, 0], ["Hg", "1a", 0, 0, 0.1988], ["Hg", "1a", 0, 0, 0.3979], ["Hg", "1a", 0, 0, 0.5987], ["Hg", "1a", 0, 0, 0.7994], ["Hg", "1b", "1/3", "2/3", 0.4984], ["Hg", "1b", "1/3", "2/3", 0.6991], ["Hg", "1b", "1/3", "2/3", 0.8998], ["Cd", "1b", "1/3", "2/3", 0.1], ["Cd", "1b", "1/3", "2/3", 0.2989], ["S", "1a", 0, 0, 0.1235], ["S", "1a", 0, 0, 0.3225], ["S", "1a", 0, 0, 0.5233], ["S", "1a", 0, 0, 0.724], ["S", "1a", 0, 0, 0.9247], ["S", "1b", "1/3", "2/3", 0.025], ["S", "1b", "1/3", "2/3", 0.224], ["S", "1b", "1/3", "2/3", 0.423], ["S", "1b", "1/3", "2/3", 0.6237], ["S", "1b", "1/3", "2/3", 0.8244]], "relaxed_in": "r²SCAN+rVV10", "starting_structure": "a calculated one from the Alexandria database"}, "ground_state": {"method": "r²SCAN+rVV10", "program": "dft", "energy_above_hull_meV_per_atom": 36, "magnetic_order": "none"}, "notes_on_the_results": {"notes": ["In so narrow a gap the coupling may have inverted the bands, which this calculation doesn't check.", "r²SCAN's gap with the coupling, 0.06 eV, is well under HSE06's with spin–orbit coupling, 0.63, which can make the spin splittings many times too large.", "Without the coupling, neither edge is a threefold level that lies clear of the other bands, so no split-off energy is given.", "Spins at the valence edge: the band's two branches lie 15 meV apart. The edge lies 0.006 Å⁻¹ from Γ, where time reversal makes them meet, and 3.6 meV higher than the band there. Near Γ they part by 2αk, with a linear coefficient α of 1.42 eV Å across [0 0 1] and next to nothing along it. The two branches carry next to no spin. What they have is about 2% of a full spin, and its share on one axis, 50%, doesn't count.", "Spins at the conduction edge: the band's two branches lie 6.3 meV apart. Near Γ they part by 2αk, with a linear coefficient α of 1.00 eV Å across [0 0 1] and next to nothing along it. The spins circle round the point at right angles to k, in Rashba's pattern. Their component along any one axis makes up at most 50% of their squared length, with each direction of k weighted by its splitting squared. Rashba's pattern makes up 100% of the spins' squared length, with the same weights.", "The remaining notes are on the crystal's structure and ground state.", "In r²SCAN+rVV10, a gap as narrow as this crystal's is often half the real one, or less."]}, "run_times": {"this_property": ["r²SCAN single point (20 atoms, 36 k-points): 12 s on 4 vCPUs (Intel Xeon 6975P-C).", "r²SCAN single point (20 atoms, 144 k-points): 16 s on 16 vCPUs (Intel Xeon).", "r²SCAN single point with band energies (20 atoms, 64 k-points, bands at 52 k-points): 25 s on 16 vCPUs (AMD EPYC).", "r²SCAN single point with band energies (20 atoms, 64 k-points, bands at 4 k-points): 30 s on 4 vCPUs (AMD EPYC).", "r²SCAN+SOC single point with band energies (20 atoms, 49 k-points, with a search for the band edges over many further k-points): 84 s on 16 vCPUs (AMD EPYC).", "Together these used 36 vCPU-minutes."]}}